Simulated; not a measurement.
{"step": "CHCCCH* → 2 CHC*", "face": "IrSi(011)", "about": "Part of a network of reactions for the thermal atomic layer deposition of IrSi on itself. The slab was cut from the crystal at rev-vdW-DF2's lattice (a = 5.556, b = 3.295, c = 6.265 Å), and is 7.4 Å thick, with its lowest 50% of atoms held and Si outermost. In rev-vdW-DF2 it had the lowest surface energy, by only 1 to 3%, of 38 endings of 9 low-index faces that aren't polar, each in its smallest cell, at chemical potentials midway between those of the film's equilibria with its two neighbouring solids. In rev-vdW-DF2's tests of this slab with Cl, CO and an adatom, a finer k-mesh than the energies' moved an energy of adsorption by up to 0.03 eV (1.6%), and more held layers by 0.07 eV (4.1%), where the percentages are of those energies' mean size.", "method": "Plane-wave PAW DFT in our DFT code. rev-vdW-DF2 made the structures and vibrations, from starts that learned potentials proposed, and r²SCAN+rVV10, optB88-vdW and RPBE are single points on those structures. optB88-vdW is close kin to rev-vdW-DF2, so their agreement shows little, and RPBE has no dispersion, so it binds large fragments too weakly. A star marks what is adsorbed. Each fragment is alone in its cell on a clean face, where a film that grows is crowded and rough. Energies are electronic, with no zero-point energy unless they say so. The slab is Ir48Si48, with its lowest 48 atoms held, in a cell of 1.57 nm² by 22.5 Å, with a dipole correction. Its k-mesh is 2×2 shifted for structures and 2×2 shifted for energies, which are extrapolated from a Gaussian smearing of 0.2 eV. Each energy had a search for lower electronic states. rev-vdW-DF2's also tested for a magnet, and the other methods have spin only where it found one. Wavenumbers are with the slab held still, so by the reduced mass the stretch of a bond to one of its atoms is too low, by up to about half where that atom is much the lighter. Reactants and products are each at their lowest found, and apart, from runs that aren't among those timed here. Free molecules and solids were relaxed in rev-vdW-DF2 too, in cells and meshes of their own, and each method has one cutoff for them and the slab. Atoms count as bonded within 1.22 times the sum of their covalent radii plus 0.1 Å, and hollows of different stacking aren't told apart.", "search": "The learned potential PET-MAD began 18 scans and 40 guesses with the bonds half made, and refined the lowest, which it also tried at 24 other places. Another learned potential climbed from 32 copies of the lowest tops. DFT tried 2 of the lowest paths, and a lower one may exist. Moves between sites and conformers are taken to be faster than the step. One calculator jumped between all these structures, which is the likely cause of any warning on its trajectory's energy.", "known_errors": ["Against 15 barriers of small molecules on Ru, Rh, Ir and NiAl, derived from measurements (three are those of functionals that match molecular beams, one of them RPBE), the mean absolute error was 0.41 eV (46% of the mean size) in rev-vdW-DF2, 0.50 (55%) in r²SCAN+rVV10, 0.35 (39%) in optB88-vdW and 0.16 (18%) in RPBE. On average rev-vdW-DF2 put the 7 from the gas 0.56 eV (77%) too low, the 5 splittings on the surface 0.29 eV (31%) too low and the 3 recombinations 0.28 eV (22%) too high. In rev-vdW-DF2, 29 differences between them of over 0.2 eV (0.87 on average) were 58% off, and 86% had the right sign. So rev-vdW-DF2 missed our pass mark (0.2 eV and 25%, with differences under 50% off and 85% right in sign). RPBE met it. Trends between faces are barely tested. No measured case had a halogen, a precursor or a large ligand, or was on Mo or a silicide.", "A random 162 steps were searched again on PET-MAD alone, about three times as hard and from another seed. In rev-vdW-DF2 its top was over 0.1 eV lower (about 14% of a typical barrier) in 24, and that much higher in 11. Only 10 of the lower ones were converged saddles that lead to the products, and those were at most 0.5 eV lower.", "As a test of the program alone, VASP made r²SCAN+rVV10 single points on the same structures for 1099 steps of smaller fragments without spin. Its barriers differed from our DFT code's by a mean 0.004 eV (0.6% of their mean size), and by at most 0.03."], "outcome": "The top is a saddle that was converged on DFT's forces, with a negative curvature along its mode. DFT relaxations from its two sides gave the structures before and after it. Those could stop at 0.05 eV/Å, so either may be a shelf and no true minimum.", "top_above_the_reactants_eV": {"rev-vdW-DF2": 1.79, "r²SCAN+rVV10": 1.82, "optB88-vdW": 1.74, "RPBE": 1.69, "range": "0.13 eV, 7% of their mean size (0.08 eV without RPBE)"}, "top_above_the_free_molecule_eV": {"rev-vdW-DF2": -1.27, "r²SCAN+rVV10": -1.68, "optB88-vdW": -1.07, "RPBE": -0.31, "range": "1.37 eV, 127% of their mean size (0.61 eV without RPBE)", "signs": "agree"}, "reaction_energy_eV": {"rev-vdW-DF2": 0.58, "r²SCAN+rVV10": 0.32, "optB88-vdW": 0.72, "RPBE": 0.63, "range": "0.40 eV, 71% of their mean size (0.40 eV without RPBE)", "signs": "agree"}, "rates": {"about": "By transition-state theory, at kT/h over the highest in free energy of the top and the two sides, with no tunnelling, diffusion or count of equivalent paths. Where two fragments meet, a constant is per site, and is to be multiplied by both coverages. The adsorbate's atoms vibrate harmonically on a rigid slab, with imaginary modes and those under 50 cm⁻¹ raised to that, which understates the entropy of what is loosely bound.", "°C": [200, 300, 400], "forward": {"rev-vdW-DF2_zero_point_change_to_the_top_eV": -0.1, "rev-vdW-DF2_prefactor_over_the_top_at_300_°C_per_s": "2.1e+13", "log10_rate_constant_per_s": {"rev-vdW-DF2": [-4.8, -1.5, 0.8], "r²SCAN+rVV10": [-5.2, -1.8, 0.5], "optB88-vdW": [-4.3, -1.1, 1.1], "RPBE": [-3.7, -0.7, 1.5], "range": [1.5, 1.1, 1.0], "range_without_RPBE": [0.9, 0.7, 0.6]}}, "backward": {"rev-vdW-DF2_zero_point_change_to_the_top_eV": -0.08, "rev-vdW-DF2_prefactor_over_the_top_at_300_°C_per_s": "4.3e+13", "log10_rate_constant_per_s": {"rev-vdW-DF2": [1.5, 3.7, 5.3], "r²SCAN+rVV10": [-1.7, 1.1, 3.1], "optB88-vdW": [3.5, 5.4, 6.7], "RPBE": [3.1, 5.0, 6.4], "range": [5.2, 4.3, 3.6], "range_without_RPBE": [5.2, 4.3, 3.6]}}, "from_the_gas": {"about": "Of an ideal gas that is trapped at every collision, and then either leaves or takes this step, on 15 sites a nm².", "collisions_per_site_and_s_at_10_Pa": [11000.0, 10000.0, 9600.0], "log10_chance_per_collision": {"rev-vdW-DF2": [0.0, 0.0, 0.0], "r²SCAN+rVV10": [0.0, 0.0, 0.0], "optB88-vdW": [0.0, 0.0, 0.0], "RPBE": [-1.6, -2.1, -2.4], "range": [1.6, 2.1, 2.4], "range_without_RPBE": [0.0, 0.0, 0.0]}}}, "in_rev-vdW-DF2": {"apart": {"CHCCCH*": "C to 1 Ir and 1 Si (×2); C to 2 Ir; C to 1 Si", "CHC*": "C to 2 Ir and 1 Si; C to 1 Ir and 1 Si"}, "along_the_path": {"before": {"eV_against_the_top_on_the_structures_mesh": -1.79, "parting_C3–C4_Å": 1.43, "bonded": "C to 1 Si (×2); C to 1 Ir (×2)"}, "top": {"eV_against_the_top_on_the_structures_mesh": 0.0, "parting_C3–C4_Å": 2.38, "bonded": "C to 1 Si (×2); C to 1 Ir and 1 Si (×2)"}, "after": {"eV_against_the_top_on_the_structures_mesh": -0.08, "parting_C3–C4_Å": 2.82, "bonded": "C to 1 Si (×2); C to 1 Ir and 1 Si (×2)"}}, "at_the_top": {"bonds_to_the_slab_Å": {"C1–Si(s)": [1.93], "C3–Ir(s)": [1.95], "C3–Si(s)": [2.17], "C4–Ir(s)": [1.96], "C4–Si(s)": [2.23], "C5–Si(s)": [1.9]}, "own_bonds_Å": {"C1–H2": 1.08, "C1–C3": 1.3, "C4–C5": 1.31, "C5–H6": 1.09}, "bader_charge_e": -1.66, "bader_charges_e": {"C1": -0.61, "H2": 0.12, "C3": -0.31, "C4": -0.31, "C5": -0.67, "H6": 0.11}, "work_function_eV": {"clean": 4.95, "with_it": 4.71}, "d_band_centre_of_the_bonded_atoms_when_clean_eV": -2.11, "largest_move_of_a_slab_atom_Å": 0.31, "wavenumbers_cm-1": "314i 149 191 311 350 370 445 488 507 536 581 599 849 884 1547 1583 3157 3178", "structure_Å": "C1 0.00 0.00 1.87; H2 -0.38 -0.27 2.85; C3 0.10 1.03 1.08; C4 -1.46 2.82 1.18; C5 -1.33 3.94 1.84; H6 -0.98 4.25 2.82; Si(s) 0.41 -0.95 0.24; Ir(s) 0.64 1.43 -0.74; Ir(s) -2.00 2.33 -0.64; Si(s) -1.78 4.81 0.22"}}, "notes": ["No barrier was sought between the gas and its adsorbed state."], "run_times": ["a search for a fragment's poses with the learned potential PET-MAD (102 atoms): 977 s on 16 vCPUs (Intel Xeon).", "a search for a step's saddles with the learned potential PET-MAD (102 atoms): 1,501 s on 16 vCPUs (Intel Xeon).", "rev-vdW-DF2 search for a saddle and its ends in our DFT code, with the learned potential PET-MAD choosing the steps (102 atoms): 937 s on 16 vCPUs (Intel Xeon).", "rev-vdW-DF2 relaxation of a slab in our DFT code (96 atoms): 55 s on 16 vCPUs (AMD EPYC).", "rev-vdW-DF2 single point on a slab in our DFT code, with a search for lower electronic states, 3 runs (96 to 102 atoms): 24 to 259 s each on 16 vCPUs (AMD EPYC).", "r²SCAN+rVV10 single point on a slab in our DFT code, with a search for lower electronic states, 2 runs (96 to 102 atoms): 126 to 158 s each on 16 vCPUs (AMD EPYC).", "optB88-vdW single point on a slab in our DFT code, with a search for lower electronic states, 2 runs (96 to 102 atoms): 24 to 70 s each on 16 vCPUs (AMD EPYC, Intel Xeon).", "RPBE single point on a slab in our DFT code, with a search for lower electronic states, 2 runs (96 to 102 atoms): 22 to 31 s each on 16 vCPUs (AMD EPYC).", "searches for saddles and their ends with a learned potential, and not DFT (102 atoms): 26 s on one shared H100.", "rev-vdW-DF2 force constants of an adsorbate by finite differences in our DFT code (102 atoms): 2,357 s on 16 vCPUs (Intel Xeon)."]}